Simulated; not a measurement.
{"formula": "Sr2CePuO6", "space_group": "P2_1/c", "property": "magnetic ordering temperature, exchange couplings and magnons", "method": {"name": "r²SCAN+U (U = 1 eV on Ce and 1 eV on Pu) fit to collinear orders' energies, with a classical Monte Carlo", "program": "The DFT code and UppASD 6.0.2", "known_error": "Our tests had too few crystals with such spins to give its error."}, "notes": ["These values belong to the calculated collinear order, which may well not be the real one, and another order would have others.", "The couplings are from the energies of collinear orders, with the relaxed crystal held. 17 runs were made, in cells of up to 40 atoms. The k-meshes have 16 to 36 points.", "The Curie–Weiss temperature is much rougher than an ordering temperature, and can have the wrong sign where couplings compete.", "With the same couplings, quantum spins S would have mean-field and Curie–Weiss temperatures (S + 1)/S times as large as these classical ones.", "With a U the couplings and magnons may still be too strong. Classical spins order too low, which can hide that in the temperature.", "The remaining notes are on the crystal's structure and ground state.", "In our tests on UO₂, CeO₂ and CeF₃, the gap in r²SCAN+U was about 1 to 3 eV too narrow (against the measured gaps in Chen and Kaltsoyannis, J. Phys. Chem. C 126, 11426, 2022; Lukens et al., Chemical Science, 2023; and Itoh et al., Journal of Luminescence, 2009).", "With spin–orbit coupling a gap in r²SCAN+U is usually too narrow, so it needn't be nearer the real one than the gap without.", "r²SCAN+U can choose the wrong magnetic order, or give one to a crystal that really has none."], "caution": "The crystal's structure or ground state is in some doubt; see the notes after the results.", "values": {"curie_temperature_K": null}, "structure": {"cell": {"a": 5.992, "b": 6.171, "c": 10.442, "beta": 124.81}, "sites": [["Sr", "4e", 0.2658, 0.0478, 0.7531], ["Ce", "2a", 0, 0, 0], ["Pu", "2d", 0.5, 0, 0.5], ["O", "4e", 0.1447, 0.0474, 0.2511], ["O", "4e", 0.2659, 0.7032, 0.0609], ["O", "4e", 0.3558, 0.201, 0.0534]], "relaxed_in": "r²SCAN+U (U = 1 eV on Ce and 1 eV on Pu)", "starting_structure": "a calculated one from the Alexandria database"}, "ground_state": {"method": "r²SCAN+U", "program": "dft", "energy_above_hull_meV_per_atom": 26, "magnetic_order": "ferromagnetic", "kind_of_order_is_decided_in_this_method": false}, "notes_on_the_results": {"notes": ["Because of the f moments of Pu, none of the figures below is given as a value.", "They are fitted to E = −Σ J e·e over pairs of unit vectors, so a positive J favours parallel spins. There are 6 couplings, out to 8.6 Å, which take in those of longer bonds. The fit has no separate term for one bond within that reach, at 8.60 Å, so its coupling is either missing or taken in by others. The fit misses the energies by 0.00 meV per spin, where those energies span 0.75 meV per spin. The spins are Pu 4.0 μB, by the orders' net moments. Spin–orbit coupling is left out, and the functional describes the f moments of Pu badly, so what follows may be far from the truth.", "The chief couplings in meV, each with the first atom's number of such neighbours: Pu–Pu +0.05 (2 at 5.99 Å), +0.08 (4 at 6.07 Å), +0.01 (4 at 6.07 Å), +0.09 (2 at 6.17 Å), +0.02 (2 at 8.57 Å), +0.14 (2 at 8.60 Å).", "All of one atom's couplings add up to: Pu +0.95 meV.", "In the model this order is stable against every small turn, so no spiral, canting or other order lies lower.", "In a classical Monte Carlo (UppASD) it orders at 3.0 K, against 3.7 K in mean field. The Curie–Weiss temperature is +3.7 K for these classical spins.", "Magnons, by UppASD's linear spin-wave theory without anisotropy: their band is 0.75 meV wide, and the stiffness D of ħω = Dq² is 3.7 meV Å², the geometric mean of three principal values that run from 2.1 to 5.1. That is an exchange stiffness A of 0.04 pJ/m.", "The remaining notes are on the crystal's structure and ground state.", "The ground state's moments on plutonium are the spins alone, without the orbital moments that spin–orbit coupling brings. The real moments on plutonium, and their order, may be quite different, or they may vanish.", "The magnetic order is undecided, since the lowest states are too close to rank with confidence."]}, "run_times": {"this_property": ["r²SCAN+U single point, 16 runs (spin-polarised): from 63 s (20 atoms, 36 k-points) to 4.1 min (40 atoms, 16 k-points) on 16 vCPUs, summing to 37 min.", "r²SCAN+U single point (20 atoms, 36 k-points, spin-polarised): 2.8 min on 4 vCPUs (Intel Xeon).", "UppASD, classical Heisenberg Monte Carlo temperature scan with the model's ground state and spin waves (2 spins and 16 couplings per cell, supercells of some thousands of spins): 19 s on 16 vCPUs (AMD EPYC).", "Together these used 10 vCPU-hours."]}}